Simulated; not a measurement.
{"formula": "K2CaP2O7", "space_group": "P2_1/c", "property": "effective masses", "method": {"name": "r²SCAN without spin–orbit coupling or phonons, as the bare bands' conductivity masses, averaged over each edge's carriers at 300 K", "program": "The DFT code and BoltzTraP2 26.3.1", "known_error": "We have no test on bands as narrow as its holes', whose masses depend strongly on the functional, and whose real carriers often hop as small polarons, while in our tests the electrons' masses of 12 semiconductors were 8% off HSE06's."}, "notes": ["A carrier's mass is the harmonic mean over directions.", "The distance to the next band is the least at one k-point, among the states within 0.1 eV of the edge.", "The remaining notes are on the crystal's structure and ground state.", "The gap in r²SCAN is typically 20 to 30% too narrow, by our tests."], "structure": {"cell": {"a": 9.807, "b": 5.681, "c": 14.211, "beta": 117.59}, "sites": [["K", "4e", 0.0092, 0.2358, 0.1353], ["K", "4e", 0.4656, 0.2308, 0.3208], ["Ca", "4e", 0.2685, 0.2379, 0.5194], ["P", "4e", 0.1714, 0.7445, 0.142], ["P", "4e", 0.322, 0.7196, 0.3744], ["O", "4e", -0.0008, 0.7379, 0.0691], ["O", "4e", 0.1806, 0.7051, 0.7583], ["O", "4e", 0.2503, 0.5454, 0.6222], ["O", "4e", 0.2506, 0.5109, 0.1483], ["O", "4e", 0.284, 0.0309, 0.8917], ["O", "4e", 0.3055, 0.6049, 0.9486], ["O", "4e", 0.4695, 0.7406, 0.3651]], "relaxed_in": "r²SCAN", "starting_structure": "a measured one from the Crystallography Open Database"}, "values": {"electron_mass_mₑ": 0.55, "electron_masses_by_direction_mₑ": {"at 4° from the normal to the ab plane": 0.52, "along b": 0.56, "at 4° from a": 0.58}, "electron_density_of_states_mass_mₑ": 0.54, "effective_density_of_conduction_states_at_300_K_per_cm3": 1e+19, "conduction_bottom_at": "Γ", "distance_to_the_next_conduction_band_eV": 0.82, "hole_mass_mₑ": 4.5, "hole_masses_by_direction_mₑ": {"along b": 3.2, "at 11° from a": 3.7, "at 11° from the normal to the ab plane": 12}, "hole_density_of_states_mass_mₑ": 4.4, "effective_density_of_valence_states_at_300_K_per_cm3": 2.3e+20, "valence_top_at": "Γ", "distance_to_the_next_valence_band_eV": 0.0}, "ground_state": {"method": "r²SCAN", "program": "dft", "energy_above_hull_meV_per_atom": 0, "magnetic_order": "none"}, "run_times": {"this_property": ["r²SCAN single point with band energies, 5 runs (48 atoms, 18 k-points): from 23 s (bands at 28 k-points) to 3.8 min (bands at 320 k-points) on 16 vCPUs (AMD EPYC), summing to 7.9 min.", "BoltzTraP2, band interpolation and Boltzmann transport (48 atoms, 14 bands, 285 irreducible k-points): 4 s on 4 vCPUs (AMD EPYC).", "Together these used 2.1 vCPU-hours."]}}